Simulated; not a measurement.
{"formula": "Ba6Y2PtRu3O18", "space_group": "P3m1", "property": "infrared spectrum", "method": {"name": "r²SCAN, from the harmonic vibrations at Γ and the Born charges, with those charges from Berry phases, and with the electronic permittivity in HSE06", "program": "dft", "known_error": "In our tests of r²SCAN on 200 measured infrared and Raman lines of 41 crystals, half of the frequencies were within 1.6% and nine in ten within 7%, soft ones worst, but no intensity was compared with a measurement; none of those tests was on a magnet."}, "notes": ["In our tests HSE06's electronic permittivity was 5% below the measured one in MnO, and 7 to 25% below PBEsol+U's in four oxides.", "By symmetry, the optical modes are 23A1 + 29E, seen in both Raman and infrared spectra; and 6A2, seen in neither.", "Only a few kinds of bond are examined in naming a mode's motion, so it may also stretch others.", "The magnetic order has less symmetry than the atoms, and the modes are averaged over its domains, so any splitting that it causes is left out.", "The lines are at their harmonic, transverse frequencies. Stability away from Γ wasn't calculated. Intensities are areas, averaged over directions and for a mole of the formula as it's written. A relative one has the largest as 100, and is null where symmetry forbids the line. Brackets give the direction of the field that is absorbed. Only the main shares of the kinetic energy are given.", "The values leave out spin–orbit coupling.", "The remaining notes are on the crystal's structure and ground state.", "The magnetic orders were compared without spin–orbit coupling, which is strong on Ru, and can change which is lowest.", "r²SCAN can choose the wrong magnetic order, or give one to a crystal that really has none."], "caution": "Some of these results are doubtful; see the notes after them.", "values": {"infrared_active_lines": 52, "strongest_line_cm-1": 608, "its_intensity_km_per_mol": 5722, "total_intensity_km_per_mol": 30648, "highest_polar_longitudinal_frequency_cm-1": 800, "lines": [{"frequency_cm-1": 45, "symmetry": "E (⊥ c)", "relative_intensity": 0, "raman_active": true, "kinetic_energy": "O 36%, Ba 30%"}, {"frequency_cm-1": 53, "symmetry": "A2", "relative_intensity": null, "raman_active": false, "kinetic_energy": "O 100%"}, {"frequency_cm-1": 59, "symmetry": "A1 (∥ c)", "relative_intensity": 4, "raman_active": true, "kinetic_energy": "Ba 88%"}, {"frequency_cm-1": 63, "symmetry": "E (⊥ c)", "relative_intensity": 0, "raman_active": true, "kinetic_energy": "Ba 77%"}, {"frequency_cm-1": 66, "symmetry": "E (⊥ c)", "relative_intensity": 0, "raman_active": true, "kinetic_energy": "O 51%, Ba 28%, Ru 16%"}, {"frequency_cm-1": 71, "symmetry": "A1 (∥ c)", "relative_intensity": 4, "raman_active": true, "kinetic_energy": "Ba 85%"}, {"frequency_cm-1": 72, "symmetry": "A1 (∥ c)", "relative_intensity": 0, "raman_active": true, "kinetic_energy": "Ba 96%"}, {"frequency_cm-1": 86, "symmetry": "A1 (∥ c)", "relative_intensity": 0, "raman_active": true, "kinetic_energy": "Ba 96%"}, {"frequency_cm-1": 91, "symmetry": "E (⊥ c)", "relative_intensity": 2, "raman_active": true, "kinetic_energy": "Ba 91%"}, {"frequency_cm-1": 95, "symmetry": "A1 (∥ c)", "relative_intensity": 4, "raman_active": true, "kinetic_energy": "Ba 86%"}, {"frequency_cm-1": 96, "symmetry": "E (⊥ c)", "relative_intensity": 3, "raman_active": true, "kinetic_energy": "Ba 79%"}, {"frequency_cm-1": 101, "symmetry": "E (⊥ c)", "relative_intensity": 0, "raman_active": true, "kinetic_energy": "Ba 91%"}, {"frequency_cm-1": 104, "symmetry": "E (⊥ c)", "relative_intensity": 7, "raman_active": true, "kinetic_energy": "Ba 65%, O 23%"}, {"frequency_cm-1": 107, "symmetry": "A1 (∥ c)", "relative_intensity": 1, "raman_active": true, "kinetic_energy": "Ba 92%"}, {"frequency_cm-1": 107, "symmetry": "E (⊥ c)", "relative_intensity": 18, "raman_active": true, "kinetic_energy": "Ba 58%, O 25%"}, {"frequency_cm-1": 116, "symmetry": "A2", "relative_intensity": null, "raman_active": false, "kinetic_energy": "O 100%"}, {"frequency_cm-1": 120, "symmetry": "E (⊥ c)", "relative_intensity": 4, "raman_active": true, "kinetic_energy": "O 53%, Ba 26%, Ru 18%"}, {"frequency_cm-1": 142, "symmetry": "A1 (∥ c)", "relative_intensity": 0, "raman_active": true, "kinetic_energy": "Ru 51%, Pt 23%, O 22%"}, {"frequency_cm-1": 146, "symmetry": "A2", "relative_intensity": null, "raman_active": false, "kinetic_energy": "O 100%"}, {"frequency_cm-1": 157, "symmetry": "E (⊥ c)", "relative_intensity": 1, "raman_active": true, "kinetic_energy": "O 70%, Ru 15%"}, {"frequency_cm-1": 170, "symmetry": "A1 (∥ c)", "relative_intensity": 0, "raman_active": true, "kinetic_energy": "Y 53%, O 21%, Ru 19%"}, {"frequency_cm-1": 186, "symmetry": "E (⊥ c)", "relative_intensity": 0, "raman_active": true, "kinetic_energy": "O 88%"}, {"frequency_cm-1": 191, "symmetry": "A2", "relative_intensity": null, "raman_active": false, "kinetic_energy": "O 100%"}, {"frequency_cm-1": 219, "symmetry": "E (⊥ c)", "relative_intensity": 5, "raman_active": true, "kinetic_energy": "Y 63%, O 34%"}, {"frequency_cm-1": 229, "symmetry": "E (⊥ c)", "relative_intensity": 32, "raman_active": true, "kinetic_energy": "Y 72%, O 19%"}, {"frequency_cm-1": 232, "symmetry": "A1 (∥ c)", "relative_intensity": 26, "raman_active": true, "kinetic_energy": "Y 77%"}, {"frequency_cm-1": 244, "symmetry": "A2", "relative_intensity": null, "raman_active": false, "kinetic_energy": "O 100%"}, {"frequency_cm-1": 251, "symmetry": "E (⊥ c)", "relative_intensity": 4, "raman_active": true, "kinetic_energy": "O 55%, Ru 29%"}, {"frequency_cm-1": 255, "symmetry": "A1 (∥ c)", "relative_intensity": 0, "raman_active": true, "kinetic_energy": "Ru 38%, O 27%, Y 18%"}, {"frequency_cm-1": 258, "symmetry": "E (⊥ c)", "relative_intensity": 0, "raman_active": true, "kinetic_energy": "O 62%, Ru 28%"}, {"frequency_cm-1": 270, "symmetry": "A2", "relative_intensity": null, "raman_active": false, "kinetic_energy": "O 100%"}, {"frequency_cm-1": 279, "symmetry": "E (⊥ c)", "relative_intensity": 12, "raman_active": true, "kinetic_energy": "O 89%"}, {"frequency_cm-1": 293, "symmetry": "E (⊥ c)", "relative_intensity": 0, "raman_active": true, "kinetic_energy": "O 52%, Ru 39%"}, {"frequency_cm-1": 309, "symmetry": "A1 (∥ c)", "relative_intensity": 5, "raman_active": true, "kinetic_energy": "O 35%, Ru 35%, Y 22%"}, {"frequency_cm-1": 316, "symmetry": "A1 (∥ c)", "relative_intensity": 27, "raman_active": true, "kinetic_energy": "O 68%, Ru 24%"}, {"frequency_cm-1": 317, "symmetry": "E (⊥ c)", "relative_intensity": 2, "raman_active": true, "kinetic_energy": "O 92%"}, {"frequency_cm-1": 325, "symmetry": "E (⊥ c)", "relative_intensity": 0, "raman_active": true, "kinetic_energy": "O 87%"}, {"frequency_cm-1": 349, "symmetry": "E (⊥ c)", "relative_intensity": 2, "raman_active": true, "kinetic_energy": "O 88%"}, {"frequency_cm-1": 351, "symmetry": "A1 (∥ c)", "relative_intensity": 2, "raman_active": true, "kinetic_energy": "O 91%"}, {"frequency_cm-1": 356, "symmetry": "E (⊥ c)", "relative_intensity": 7, "raman_active": true, "kinetic_energy": "O 84%"}, {"frequency_cm-1": 361, "symmetry": "A1 (∥ c)", "relative_intensity": 0, "raman_active": true, "kinetic_energy": "O 87%"}, {"frequency_cm-1": 394, "symmetry": "A1 (∥ c)", "relative_intensity": 0, "raman_active": true, "kinetic_energy": "O 67%, Ru 32%"}, {"frequency_cm-1": 400, "symmetry": "E (⊥ c)", "relative_intensity": 0, "raman_active": true, "kinetic_energy": "O 100%", "motion": "stretches Ru–O"}, {"frequency_cm-1": 421, "symmetry": "E (⊥ c)", "relative_intensity": 0, "raman_active": true, "kinetic_energy": "O 98%", "motion": "stretches Ru–O"}, {"frequency_cm-1": 472, "symmetry": "A1 (∥ c)", "relative_intensity": 48, "raman_active": true, "kinetic_energy": "O 83%", "motion": "stretches Ru–O"}, {"frequency_cm-1": 515, "symmetry": "E (⊥ c)", "relative_intensity": 39, "raman_active": true, "kinetic_energy": "O 88%", "motion": "stretches Pt–O"}, {"frequency_cm-1": 519, "symmetry": "A1 (∥ c)", "relative_intensity": 11, "raman_active": true, "kinetic_energy": "O 86%", "motion": "stretches Ru–O and Pt–O"}, {"frequency_cm-1": 524, "symmetry": "E (⊥ c)", "relative_intensity": 37, "raman_active": true, "kinetic_energy": "O 83%, Ru 17%", "motion": "stretches Ru–O"}, {"frequency_cm-1": 571, "symmetry": "A1 (∥ c)", "relative_intensity": 0, "raman_active": true, "kinetic_energy": "O 92%", "motion": "stretches Ru–O and Pt–O"}, {"frequency_cm-1": 590, "symmetry": "E (⊥ c)", "relative_intensity": 0, "raman_active": true, "kinetic_energy": "O 95%", "motion": "stretches Ru–O"}, {"frequency_cm-1": 597, "symmetry": "A1 (∥ c)", "relative_intensity": 0, "raman_active": true, "kinetic_energy": "O 93%", "motion": "stretches Ru–O"}, {"frequency_cm-1": 608, "symmetry": "E (⊥ c)", "relative_intensity": 100, "raman_active": true, "kinetic_energy": "O 95%", "motion": "stretches Ru–O"}, {"frequency_cm-1": 621, "symmetry": "E (⊥ c)", "relative_intensity": 18, "raman_active": true, "kinetic_energy": "O 94%", "motion": "stretches Ru–O"}, {"frequency_cm-1": 655, "symmetry": "A1 (∥ c)", "relative_intensity": 83, "raman_active": true, "kinetic_energy": "O 98%", "motion": "stretches Ru–O"}, {"frequency_cm-1": 684, "symmetry": "E (⊥ c)", "relative_intensity": 21, "raman_active": true, "kinetic_energy": "O 96%", "motion": "stretches Pt–O"}, {"frequency_cm-1": 735, "symmetry": "A1 (∥ c)", "relative_intensity": 2, "raman_active": true, "kinetic_energy": "O 94%", "motion": "stretches Ru–O"}, {"frequency_cm-1": 784, "symmetry": "A1 (∥ c)", "relative_intensity": 0, "raman_active": true, "kinetic_energy": "O 96%"}, {"frequency_cm-1": 799, "symmetry": "A1 (∥ c)", "relative_intensity": 0, "raman_active": true, "kinetic_energy": "O 96%", "motion": "stretches Ru–O"}]}, "structure": {"cell": {"a": 5.902, "c": 14.611}, "sites": [["Ba", "1a", 0, 0, 0], ["Ba", "1a", 0, 0, 0.4937], ["Ba", "1b", "1/3", "2/3", 0.1557], ["Ba", "1b", "1/3", "2/3", 0.8526], ["Ba", "1c", "2/3", "1/3", 0.3418], ["Ba", "1c", "2/3", "1/3", 0.6539], ["Y", "1a", 0, 0, 0.2472], ["Y", "1a", 0, 0, 0.751], ["Pt", "1b", "1/3", "2/3", 0.409], ["Ru", "1b", "1/3", "2/3", 0.5914], ["Ru", "1c", "2/3", "1/3", 0.0846], ["Ru", "1c", "2/3", "1/3", 0.9097], ["O", "3d", 0.1747, 0.8253, 0.3314], ["O", "3d", 0.1758, 0.8242, 0.6611], ["O", "3d", 0.4847, 0.5153, 0.5013], ["O", "3d", 0.5112, 0.4888, 0.9965], ["O", "3d", 0.8245, 0.1755, 0.1562], ["O", "3d", 0.824, 0.176, 0.8362]], "relaxed_in": "r²SCAN", "starting_structure": "a calculated one from the Materials Project"}, "ground_state": {"method": "r²SCAN", "program": "dft", "energy_above_hull_meV_per_atom": 3, "magnetic_order": "antiferromagnetic"}, "notes_on_the_results": {"notes": ["The second strongest line, at 655 cm⁻¹, is 83% as strong as the strongest, so a small error could make them change places.", "The Born charges, as means over directions and each element's atoms, are 2.82 for Ba, 5.61 for Y, 2.21 for Pt, 4.64 for Ru and −2.46 for O. A line's dipole needn't follow from the mean Born charges, since their principal values run from 1.40 to 3.60 for Ba, from 1.91 to 2.81 for Pt, from 3.33 to 7.45 for Ru and from −5.28 to −1.20 for O.", "The remaining notes are on the crystal's structure and ground state.", "Without a U, the gap in r²SCAN of a compound with moments on an open d shell can be several times too narrow."]}, "run_times": {"this_property": ["r²SCAN finite-difference Γ-point phonons with their ground state (60 atoms, 48 k-points, spin-polarised): 5.8 h on 16 vCPUs (Intel Xeon).", "r²SCAN single point with Berry-phase polarisation, 109 runs (60 atoms, 84 k-points, spin-polarised): 80 s to 11 min each on 16 vCPUs, summing to 9.3 h.", "HSE06 single point (60 atoms, 12 k-points, spin-polarised): 2.1 min on 16 vCPUs (AMD EPYC).", "HSE06 DFPT permittivity and Born charges with their ground state (60 atoms, 12 k-points, further k-points of its own for the field's response, spin-polarised): 59 min on 32 vCPUs (Intel Xeon).", "Together these used 273 vCPU-hours."]}}